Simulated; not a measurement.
{"formula": "Sr2Ag4Sn3Bi", "space_group": "P-4m2", "property": "Mössbauer parameters", "of": {"nucleus": "119Sn"}, "method": {"name": "r²SCAN", "program": "dft", "known_error": "In our tests its isomer shifts missed 27 measured ones by 0.12 mm/s on average, and its splittings were typically a quarter off, and too large for tin(II)."}, "notes": ["The parameters are for atoms at rest. Velocities are for the γ ray of 23.87 keV. The splitting has the sign of eQVzz, for the excited level's tabulated quadrupole moment Q of −132 mb (Stone, IAEA, INDC(NDS)-0833, 2021). A site's number counts its element's sites in the structure's order.", "The isomer shift is against CaSnO₃ or SnO₂, from the density at the nucleus by a straight line that is fitted to the measured shifts of 27 sites. How well it ranks similar crystals hasn't been tested.", "Spin–orbit coupling is left out, which can move the gradients at and beside Sn and Bi. In our tests it moved some heavy elements' by next to nothing, and Bi's in Bi₂Se₃ by over half.", "The remaining notes are on the crystal's structure and ground state.", "r²SCAN puts grey tin, the reference for Sn, about 0.1 eV per atom too far below white tin, the metal (against the real difference in Mehl et al., arXiv:2010.07168). So a metal's formation energy can be about 0.1 eV too high for each Sn atom, as our fit to measured intermetallics also finds, with a wide scatter. That changes its energy above the hull only where elemental Sn is a competing phase."], "values": {"sites": {"Sn1": {"isomer_shift_mm_per_s": 2.43, "quadrupole_splitting_mm_per_s": 1.19, "Vzz_1e21_V_per_m2": -14.4, "asymmetry": 0, "Vzz_axis": "along c"}, "Sn2": {"isomer_shift_mm_per_s": 1.89, "quadrupole_splitting_mm_per_s": -0.09, "Vzz_1e21_V_per_m2": 1.08, "asymmetry": 0.49, "Vzz_axis": "along c (towards a neighbouring Ag)"}}, "mean_isomer_shift_mm_per_s": 2.07}, "structure": {"cell": {"a": 4.742, "c": 11.699}, "sites": [["Sr", "2g", 0, 0.5, 0.2351], ["Ag", "1a", 0, 0, 0], ["Ag", "1b", 0.5, 0.5, 0], ["Ag", "2g", 0, 0.5, 0.6445], ["Sn", "1c", 0.5, 0.5, 0.5], ["Sn", "2g", 0, 0.5, 0.8742], ["Bi", "1d", 0, 0, 0.5]], "relaxed_in": "r²SCAN", "starting_structure": "a calculated one from the Alexandria database"}, "ground_state": {"method": "r²SCAN", "program": "dft", "energy_above_hull_meV_per_atom": 55, "magnetic_order": "none"}, "notes_on_the_results": {"notes": ["At Sn2, a coarser mesh of k-points changes the quadrupole splitting by 0.02 mm/s.", "By Löwdin's projections, Sn1's valence shell holds 1.63 s and 2.84 p electrons, of which the p orbital along the axis of Vzz holds 1.13 electrons, and the two across it 0.86 each on average; Sn2's valence shell holds 1.47 s and 3.27 p electrons, of which the p orbital along the axis of Vzz holds 1.07 electrons, and the two across it 1.10 each on average. These counts move charge from anions to cations, so they compare only between sites with like neighbours, and to about 0.03 electron. In our tests such counts followed large changes of a gradient, but not always those of about 10%. In a few test crystals an s electron was worth about +3.6 mm/s of shift, and a p electron −0.4."]}, "run_times": {"this_property": ["r²SCAN single point with electric field gradients, 2 runs (10 atoms): 18 s (726 k-points) and 24 s (1,440 k-points) on 16 vCPUs (AMD EPYC).", "r²SCAN single point (10 atoms, 384 k-points): 40 s on 4 vCPUs (AMD EPYC).", "Together these used 14 vCPU-minutes."]}}